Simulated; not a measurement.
{"formula": "Ga3AlP4", "space_group": "P-43m", "property": "point defect", "of": {"defect": "Al on Ga's site"}, "method": {"name": "r²SCAN supercell at one k-point, searched from several starting structures in PBEsol, corrected for its size, and set against HSE06's band edges, with the energies of the states that are stable or nearly so from a larger supercell of 96 atoms", "program": "VASP 6.6.1, with our DFT code for the band edges and the permittivity, and pydefect 0.10.1 for the correction", "known_error": "This sort of defect wasn't checked systematically, but donors' levels deeper than 0.1 eV were 0.4 eV from measured ones on average, and anion vacancies' 0.6 eV; formation energies were 0.5 eV off for Schottky and Frenkel pairs, nearly all in halides, and a like calculation of neutral oxygen vacancies was 0.8 eV off; those tests had no larger supercell."}, "notes": ["An electron that might trap itself beside it wasn't sought. Only the nearest neighbours are listed, so longer bonds may be left out.", "The remaining notes are on the crystal's structure and ground state.", "The gap in r²SCAN is typically 20 to 30% too narrow, by our tests."], "caution": "Some of these results are doubtful; see the notes after them.", "structure": {"cell": {"a": 5.46}, "sites": [["Ga", "3c", 0, 0.5, 0.5], ["Al", "1a", 0, 0, 0], ["P", "4e", 0.25, 0.25, 0.25]], "relaxed_in": "r²SCAN", "starting_structure": "an ordered model of a disordered alloy, made by putting other elements into a structure from the Materials Project or the Crystallography Open Database and relaxing it with the learned potential PET-OMat"}, "values": {"host_band_gap_eV": 2.29, "stable_charges": [0], "transition_levels": [], "formation_energy_with_fermi_level_at_valence_band_top_eV": {"0": 0.0}, "formation_energy_with_fermi_level_in_mid_gap_eV": 0.0, "growth_for_these_energies": {"favours_the_defect": "most", "chemical_potentials_from_elements_at_0_K_eV": {"Al": -1.49, "Ga": -1.05}, "in_equilibrium_with": ["solid AlP from the Materials Project"]}}, "ground_state": {"method": "r²SCAN", "program": "our DFT code", "energy_above_hull_meV_per_atom": 3, "magnetic_order": "none"}, "notes_on_the_results": {"notes": ["Charges from +2 to −2 were calculated, in a supercell of 48 atoms whose images lie 9.5 Å apart. There, at one mean-value k-point, away from Γ, VASP relaxed 14 defect structures with PBEsol, and then, with r²SCAN, the best at each charge that the defect held. A relaxation stops, often at its first step in the second functional, once it is predicted to gain under 4 meV more in the first or 8 meV in the second, and that gain is counted. One that runs out of steps may have up to 50 meV left. The size correction (after Kumagai and Oba) uses a static permittivity of 10.9.", "Aligned by the mean electrostatic potential, HSE06's valence-band top lies 0.27 eV below r²SCAN's, and its conduction-band bottom 0.13 eV above r²SCAN's, whose gap is 1.89 eV with the supercell's settings. Unless it is said below, a deep level stays put while those edges move, so its depth changes by that edge's shift.", "With r²SCAN, VASP also relaxed the states that are stable or nearly so in a larger supercell, of 96 atoms whose images lie 13.4 Å apart, and corrected them likewise. That changed their energies by 0.00 eV at 0. The results include those changes, while the structures and any other state's energy are the first cell's. Counting from the valence-band top, the first cell alone gave no level in the gap.", "The defect is neutral at every Fermi level, with no level in the gap.", "At a charge of 0, it has 4 P at 2.36 Å, where Ga had 4 P at 2.36 Å.", "These energies put the crystal 3 meV per atom above its competing phases of other formulas, which is within the functional's error, so it is taken as level with them, which narrows the chemical potentials' range or fixes them.", "With the Fermi level at the valence-band top, the formation energy is 1.96 eV at a charge of +2. By these runs that charge is never stable, and in a larger cell the defect may not keep it."]}, "run_times": {"this_property": ["Our DFT code, r²SCAN single point (8 atoms, 54 k-points): 4 s on 4 vCPUs (AMD EPYC).", "Our DFT code, HSE06 single point with band energies (8 atoms, 54 k-points, bands at 2 k-points): 17 s on 16 vCPUs (AMD EPYC).", "Our DFT code, r²SCAN single point with band energies (8 atoms, 108 k-points, bands at 4 k-points): 5 s on 4 vCPUs (AMD EPYC).", "Our DFT code, r²SCAN DFPT Γ-point phonons, permittivity and Born charges with their ground state (8 atoms, 5×5×5 k-mesh, 5×5×5 k-mesh for the density and further k-points of its own for the field's response): 19 s on 16 vCPUs (AMD EPYC).", "pydefect, finite-size charge corrections, 14 runs: 2 to 3 s each on 4 vCPUs, summing to 35 s.", "Its runs, timed or not, include those on the perfect crystal, and any on an element, but not those behind its hull of competing phases."]}}